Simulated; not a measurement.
{"formula": "Ti5CrRu6", "space_group": "Immm", "property": "magnetic ground state among collinear orders", "method": {"name": "r²SCAN", "program": "dft", "known_error": "On metals of V to Ni other than oxides and halides in our tests, it told rightly whether a magnet has a net moment or is an antiferromagnet in 82 of 96, made strong magnets' net moments 14% too large on average, and gave moments to 13 of 22 that have no magnetic order. Its competing phases and elements may have used any of our builds. Put on one zero, their energies agreed within 0.13 meV per atom in nine of ten, but about one magnetic run in fifty ended in another state."}, "notes": ["The moments are spins alone, and a site's is that within a sphere whose radius is about 0.4 of its atom's shortest bond.", "A label such as Ti2 counts that element's sites, in the structure's order.", "The polarisation is averaged over about 0.1 eV.", "Moments that are too large can reverse the polarisation's sign, as they do in iron.", "r²SCAN puts the magnetic metals Cr, Fe and Co too low in energy beside many of their compounds, so one that has been made can seem unstable, most of all where that element is among its competing phases.", "In our tests r²SCAN made most magnetic metals' net moments too large, a few by over half. A weak moment can be several times too large, and even a large one may not be real."], "caution": "Some of these results are doubtful; see the notes after them.", "values": {"magnetic_order": "ferromagnetic", "kind_of_order_is_decided_in_this_method": true, "net_moment_μB_per_formula_unit": 2.26, "magnetisation_T": 0.15, "site_moments_μB": {"Ti2": -0.03, "Ti3": -0.03, "Cr": 2.59, "Ru1": -0.03}, "spin_polarisation_at_fermi_level_percent": 48, "list_of_orders": [{"order": "parallel spins", "energy_meV_per_magnetic_atom": 0}, {"order": "spins opposed in all of the Cr–Cr pairs at 4.32 Å, none at 6.12 Å and 2/3 at 7.48 Å", "energy_meV_per_magnetic_atom": 9.9}, {"order": "spins opposed in all of the Cr–Cr pairs at 4.32 Å, all at 6.12 Å and 1/3 at 7.48 Å", "energy_meV_per_magnetic_atom": 15.6}, {"order": "spins opposed in half of the Cr–Cr pairs at 4.32 Å, half at 6.12 Å and 1/3 at 7.48 Å", "energy_meV_per_magnetic_atom": 15.6}]}, "structure": {"cell": {"a": 4.316, "b": 6.122, "c": 12.947}, "sites": [["Ti", "2a", 0, 0, 0], ["Ti", "4i", 0, 0, 0.3391], ["Ti", "4j", 0.5, 0, 0.1686], ["Cr", "2d", 0.5, 0, 0.5], ["Ru", "4h", 0, 0.2545, 0.5], ["Ru", "8l", 0, 0.2486, 0.1669]], "relaxed_in": "r²SCAN", "starting_structure": "a calculated one from the Alexandria database"}, "ground_state": {"method": "r²SCAN", "program": "dft", "energy_above_hull_meV_per_atom": 26}, "notes_on_the_results": {"notes": ["By their coarse meshes of k-points, the list's energies can be several meV off.", "This is the lowest state found from seven collinear starts. The list's distances and energies, per Cr, are from rougher runs with fewer k-points, on the structure relaxed from parallel spins. With the two compared states relaxed and with the full k-points, the best other state lies 8.5 meV per Cr higher. The list leaves out further states, from +33 up."]}}